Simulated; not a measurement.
{"formula": "EuAg4In8", "space_group": "I4/mmm", "property": "plasma frequency and Fermi velocity", "method": {"name": "r²SCAN", "program": "The DFT code and BoltzTraP2 26.3.1", "known_error": "In our tests on 28 metals, its plasma frequencies missed the measured ones by 13% in the median and were mostly too high, most of all in the magnets Fe and FeSn, at 1.7 and 2.6 times the measured."}, "notes": ["BoltzTraP2 interpolated the bands from 1600 irreducible k-points. The sums over the Fermi surface are at 300 K, without spin–orbit coupling. The plasma frequency is Drude's, unscreened. All electrons are taken to have one mean free path λ, which isn't calculated. Correlations that make electrons heavier are left out.", "These are the figures of the magnetic order that is given, and can change much with that order.", "The remaining notes are on the crystal's structure and ground state.", "r²SCAN puts Eu's filled 4f levels too high, which narrows the gap of a compound of divalent Eu or closes it, and its volume can be 5% too small.", "r²SCAN can choose the wrong magnetic order in a metal."], "caution": "The crystal's structure or ground state is in some doubt; see the notes after the results.", "values": {"plasma_frequency_eV": 4.52, "rms_fermi_velocity_1e5_m_per_s": 7.52, "resistivity_times_mean_free_path_1e-16_ohm_m2": 19.4, "lowest_plasma_frequency_eV": 4.49, "highest_plasma_frequency_eV": 4.59, "resistivity_times_mean_free_path_along_best_axis_1e-16_ohm_m2": 18.6, "resistivity_times_mean_free_path_along_worst_axis_1e-16_ohm_m2": 19.8}, "structure": {"cell": {"a": 10.027, "c": 5.876}, "sites": [["Eu", "2a", 0, 0, 0], ["Ag", "8f", 0.25, 0.25, 0.25], ["In", "8i", 0.3459, 0, 0], ["In", "8j", 0.2846, 0.5, 0]], "relaxed_in": "r²SCAN", "starting_structure": "a measured one from the Crystallography Open Database"}, "ground_state": {"method": "r²SCAN", "program": "dft", "energy_above_hull_meV_per_atom": 27, "magnetic_order": "antiferromagnetic"}, "notes_on_the_results": {"notes": ["The plasma frequency is 4.49 eV in the ab plane and 4.59 along c, with a root mean square of 4.52. On their own k-mesh, these sums have 0.32 states per eV and atom at the Fermi level.", "The resistivity times λ is 19.8 × 10⁻¹⁶ Ω m² in the ab plane and 18.6 along c, with a harmonic mean of 19.4.", "The remaining notes are on the crystal's structure and ground state.", "Its volume ends 7% larger than in the measured structure from which it began, which is beyond the usual error."]}, "run_times": {"this_property": ["r²SCAN single point with band energies, 14 runs (26 atoms, 160 k-points, spin-polarised): from 60 s (bands at 24 k-points) to 5.4 min (bands at 534 k-points) on 16 vCPUs (AMD EPYC), summing to 49 min.", "BoltzTraP2, band interpolation and Boltzmann transport, 6 runs (26 atoms): from 4 s (22 bands, 24 irreducible k-points) to 46 s (26 bands, 1,600 irreducible k-points) on 4 vCPUs, summing to 95 s.", "Together these used 13 vCPU-hours."]}}